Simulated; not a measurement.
{"formula": "Ca3Mg2In", "space_group": "P4/mmm", "property": "Bader charges", "method": {"name": "r²SCAN, with Bader's analysis of the density", "program": "our DFT code", "known_error": "In our tests on over 100 crystals, our DFT code's and VASP's mean charges of an element differed by 0.01 e in the median, and by about 0.3 e at most, in perchlorates, where our DFT code's match a calculation with all the electrons."}, "notes": ["Sites are numbered by element in the order of the structure's list, and are given only where an element's atoms differ by 0.05 e or more.", "A Bader charge is not an oxidation state: in a salt it's usually smaller, and in an alloy it also counts how the atoms share the space.", "Our own script averages the atoms' charges, and gives any maximum of the density on a bond between two like atoms of a non-metal or metalloid to those atoms.", "Electrons between the atoms, as in an electride, count as an atom's unless the density has a maximum there."], "caution": "The crystal's structure or ground state is in some doubt; see the notes after the results.", "structure": {"cell": {"a": 3.903, "c": 11.87}, "sites": [["Ca", "1a", 0, 0, 0], ["Ca", "2g", 0, 0, 0.3427], ["Mg", "2h", 0.5, 0.5, 0.1706], ["In", "1d", 0.5, 0.5, 0.5]], "relaxed_in": "r²SCAN", "starting_structure": "a calculated one from the Alexandria database"}, "values": {"mean_charges_e": {"Ca": 1.24, "Mg": -1.03, "In": -1.66}, "charges_of_unlike_sites_e": {"Ca1": 1.2, "Ca2": 1.26}, "mean_basin_volumes_Å3": {"Ca": 17.3, "Mg": 41.5, "In": 46.0}}, "ground_state": {"method": "r²SCAN", "program": "our DFT code", "energy_above_hull_meV_per_atom": 45, "magnetic_order": "none"}, "notes_on_the_results": {"notes": ["The remaining notes are on the crystal's structure and ground state.", "Another structure of this formula, one from Alexandria in space group Cmmm, lies 8 meV per atom below the crystal."]}, "run_times": {"this_property": ["Our DFT code, r²SCAN single point with Bader charges (6 atoms, 486 k-points): 12 s on 4 vCPUs (AMD EPYC)."]}}